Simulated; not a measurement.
{"formula": "Sc6Ni2Au", "space_group": "Immm", "property": "Bader charges", "method": {"name": "r²SCAN, with Bader's analysis of the density", "program": "our DFT code", "known_error": "In our tests on over 100 crystals, our DFT code's and VASP's mean charges of an element differed by 0.01 e in the median, and by about 0.3 e at most, in perchlorates, where our DFT code's match a calculation with all the electrons."}, "notes": ["Sites are numbered by element in the order of the structure's list, and are given only where an element's atoms differ by 0.05 e or more.", "A Bader charge is not an oxidation state: in a salt it's usually smaller, and in an alloy it also counts how the atoms share the space.", "Our own script averages the atoms' charges, and gives any maximum of the density on a bond between two like atoms of a non-metal or metalloid to those atoms.", "Electrons between the atoms, as in an electride, count as an atom's unless the density has a maximum there.", "The values leave out spin–orbit coupling."], "structure": {"cell": {"a": 8.72, "b": 8.809, "c": 9.141}, "sites": [["Sc", "8l", 0, 0.3001, 0.2391], ["Sc", "8m", 0.2031, 0, 0.1716], ["Sc", "8n", 0.2834, 0.3154, 0], ["Ni", "4g", 0, 0.1472, 0], ["Ni", "4i", 0, 0, 0.3734], ["Au", "2b", 0, 0.5, 0.5], ["Au", "2d", 0.5, 0, 0.5]], "relaxed_in": "r²SCAN", "starting_structure": "a calculated one from the Alexandria database"}, "values": {"mean_charges_e": {"Sc": 1.18, "Ni": -2.08, "Au": -2.9}, "charges_of_unlike_sites_e": {"Sc1": 0.92, "Sc2": 1.29, "Sc3": 1.32, "Ni1": -1.99, "Ni2": -2.17, "Au1": -3.21, "Au2": -2.58}, "mean_basin_volumes_Å3": {"Sc": 14.7, "Ni": 24.7, "Au": 38.0}}, "ground_state": {"method": "r²SCAN", "program": "our DFT code", "energy_above_hull_meV_per_atom": 22, "magnetic_order": "none"}, "run_times": {"this_property": ["Our DFT code, r²SCAN single point with Bader charges (18 atoms, 256 k-points): 30 s on 16 vCPUs (Intel Xeon)."]}}